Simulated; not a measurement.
{"formula": "Pb3Bi2Te2Se4", "space_group": "R-3m", "property": "relaxed structure and formation energy", "method": {"name": "r²SCAN+rVV10", "program": "dft", "known_error": "On layered crystals in our tests, it missed measured formation enthalpies by 0.08 eV per atom and volumes by 1.9% on average. Its competing phases and elements may have used any of our builds. Put on one zero, their energies agreed within 0.13 meV per atom in nine of ten, but about one magnetic run in fifty ended in another state."}, "notes": ["A learned potential took the relaxation's first steps, and DFT finished it. No distortion of lower symmetry was looked for, except any that an order of spins or orbitals brings, so the crystal may be unstable against one.", "The values with spin–orbit coupling rest on a further run, with no atom moved. All the others leave it out. In our tests on four compounds of Pb, formation energies lay 0.12 eV per atom below measured enthalpies on average without the coupling, and 0.03 below with it.", "The hull is built from a list of measured and predicted phases of these elements, in the same method. Most of those were relaxed by a learned potential and then loosely by DFT, which in a few left the potential's cell as it was.", "Without spin–orbit coupling, which lowers free atoms of Tl, Pb, Bi and Po, the cohesive energy is too high.", "A label such as Pb1 counts that element's sites, in the structure's order.", "Our list of phases has no other structure of this formula, so none was compared.", "Its two gaps alone don't show whether spin–orbit coupling has inverted the bands.", "Without spin–orbit coupling, the gap in r²SCAN+rVV10 of a compound of Pb, Bi or Po can be far wider than the real one, as it is in PbTe and Bi₂Te₃.", "With spin–orbit coupling a gap in r²SCAN+rVV10 is usually too narrow, unless the bands are inverted, so it needn't be nearer the real one than the gap without."], "caution": "Some of these results are doubtful; see the notes after them.", "values": {"formation_energy_eV_per_atom": -0.522, "energy_above_hull_meV_per_atom": 0, "cohesive_energy_eV_per_atom": 3.27, "band_gap_eV": 0.58, "gap_is_direct": true, "least_direct_gap_eV": 0.58, "density_g_per_cm3": 7.89, "volume_Å3_per_atom": 30.81, "magnetic_order": "none", "formation_energy_with_spin_orbit_eV_per_atom": -0.426, "band_gap_with_spin_orbit_eV": 0.1, "least_direct_gap_with_spin_orbit_eV": 0.1, "dimensions_of_bonding": 2, "is_polar": false, "nearest_neighbours_Å": {"Bi–Te": 3.04, "Pb–Se": 3.06}, "neighbours": {"Pb1": "6 Se at 3.07 Å [PbSe₆ octahedron]", "Pb2": "6 Se (3 at 3.06 and 3 at 3.07 Å) [PbSe₆ octahedron]", "Bi": "3 Te at 3.04 Å and 3 Se at 3.11 Å [BiTe₃Se₃ octahedron]", "Te": "3 Bi at 3.04 Å", "Se1": "3 Pb at 3.06 Å and 3 Bi at 3.11 Å", "Se2": "6 Pb at 3.07 Å"}, "lowest_mixture_of_other_formulas": [{"formula": "Pb2Bi2Te2Se3", "space_group": "P-3m1", "share_of_atoms": 0.818, "formation_energy_eV_per_atom": -0.49, "structure_is_by_analogy": true}, {"formula": "PbSe", "space_group": "Fm-3m", "share_of_atoms": 0.182, "formation_energy_eV_per_atom": -0.669, "structure_is_from": "the Materials Project"}], "energy_above_that_mixture_meV_per_atom": 0}, "structure": {"cell": {"a": 4.323, "c": 62.818}, "sites": [["Pb", "3a", 0, 0, 0], ["Pb", "6c", 0, 0, 0.2765], ["Bi", "6c", 0, 0, 0.4478], ["Te", "6c", 0, 0, 0.1912], ["Se", "6c", 0, 0, 0.085], ["Se", "6c", 0, 0, 0.3617]], "relaxed_in": "r²SCAN+rVV10", "before_relaxation": {"source": "a calculated one, made by putting other elements into a structure from the Materials Project or the Crystallography Open Database and relaxing it with the learned potential PET-OMat", "space_group": "R-3m", "cell": {"a": 4.386, "c": 63.224}, "sites": [["Pb", "3a", 0, 0, 0], ["Pb", "6c", 0, 0, 0.2762], ["Bi", "6c", 0, 0, 0.4477], ["Te", "6c", 0, 0, 0.1916], ["Se", "6c", 0, 0, 0.0852], ["Se", "6c", 0, 0, 0.3618]]}}, "notes_on_the_results": {"notes": ["With a gap as narrow as this crystal's, r²SCAN+rVV10 can put the wrong valley lowest, as it does in Ge.", "Through its 6 Se, Pb1 shares edges with 12 Pb, and corners with 6 Pb (Pb–Se–Pb 180°). Through its 6 Se, Pb2 shares edges with 9 Pb and 3 Bi, and corners with 3 Pb (Pb–Se–Pb 180°) and 3 Bi. Through its 3 Te and 3 Se, Bi shares edges with 3 Pb and 6 Bi, and corners with 3 Pb.", "The strongest bonds, judged by their lengths, form layers, and the shortest contact between those is Te–Te at 3.96 Å.", "The formation energy is relative to fcc Pb, rhombohedral Bi, trigonal Te and trigonal Se.", "The relaxed crystal is itself among the listed phases, one built by analogy with a form of Pb₃Bi₂Te₂S₄.", "No moments survive from a start with parallel spins.", "The band gap is direct, at the zone-boundary point k = (0, 0, 1.5). Here k is in the reciprocal axes of the conventional cell."]}, "run_times": {"relaxation_and_ground_state": ["r²SCAN+rVV10 single point, 2 runs (11 atoms, 49 k-points): 9 s and 12 s (spin-polarised) on 4 vCPUs (Intel Xeon).", "r²SCAN+rVV10 relaxation (11 atoms, 64 k-points, 7 steps): 12 s on 4 vCPUs (AMD EPYC 9R05).", "r²SCAN+rVV10 relaxation (11 atoms, 169 k-points, 5 steps): 16 s on 16 vCPUs (Intel Xeon).", "r²SCAN+rVV10 single point with band energies, 2 runs (11 atoms, 100 k-points): 7 s (bands at 3 k-points) and 16 s (bands at 48 k-points) on 4 vCPUs.", "r²SCAN+rVV10+SOC single point with band energies (11 atoms, 49 k-points, bands at 8 k-points): 30 s on 4 vCPUs (AMD EPYC 9R45).", "r²SCAN+rVV10+SOC single point with band energies (11 atoms, 49 k-points, with a search for the band edges over many further k-points): 4 s on one H100 GPU.", "Together these used 10 vCPU-minutes and 4 s of an H100."]}}